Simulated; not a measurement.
{"formula": "Ta3PtN", "space_group": "P2_1/m", "property": "relaxed structure and formation energy", "method": {"name": "r²SCAN", "program": "dft", "known_error": "On compounds other than oxides and halides in our tests, it missed measured formation enthalpies by 0.06 eV per atom and volumes by 1.6% on average. Its competing phases and elements may have used any of our builds. Put on one zero, their energies agreed within 0.13 meV per atom in nine of ten, but about one magnetic run in fifty ended in another state."}, "notes": ["A learned potential took the relaxation's first steps, and DFT finished it. No distortion of lower symmetry was looked for, except any that an order of spins or orbitals brings, so the crystal may be unstable against one.", "The values with spin–orbit coupling rest on a further run, with no atom moved. All the others leave it out.", "The hull is built from a list of measured and predicted phases of these elements, in the same method. Most of those were relaxed by a learned potential and then loosely by DFT, which in a few left the potential's cell as it was.", "In our tests the cohesive energies of 22 transition metals missed by 0.4 eV per atom on average, and a compound carries its elements' errors in proportion.", "The states at the Fermi level are averaged over about 0.1 eV.", "A label such as Ta1 counts that element's sites, in the structure's order.", "The formation energy is relative to bcc Ta, fcc Pt and N₂ molecules.", "Our list of phases has no other structure of this formula, so none was compared."], "values": {"formation_energy_eV_per_atom": -0.801, "energy_above_hull_meV_per_atom": 96, "cohesive_energy_eV_per_atom": 7.67, "band_gap_eV": 0.0, "states_at_fermi_level_per_eV_per_atom": 0.54, "unenhanced_sommerfeld_coefficient_mJ_per_K2_per_mol_of_atoms": 1.27, "density_g_per_cm3": 17.12, "volume_Å3_per_atom": 14.59, "magnetic_order": "none", "formation_energy_with_spin_orbit_eV_per_atom": -0.802, "band_gap_with_spin_orbit_eV": 0.0, "states_at_fermi_level_with_spin_orbit_per_eV_per_atom": 0.53, "dimensions_of_bonding": 3, "is_polar": false, "nearest_neighbours_Å": {"Ta–N": 2.14, "Ta–Pt": 2.75}, "neighbours": {"Ta1": "2 N at 2.14 Å (92° apart), 2 Pt at 2.87 Å and 10 Ta at 2.96 to 3.07 Å", "Ta2": "3 N (2 at 2.16 and 1 at 2.23 Å), 2 Pt at 2.75 Å and 10 Ta at 2.96 to 3.25 Å", "Ta3": "1 N at 2.18 Å, 4 Pt (2 at 2.76, 1 at 2.81 and 1 at 3.18 Å) and 8 Ta at 2.78 to 3.08 Å", "Pt": "8 Ta at 2.75 to 3.18 Å and 4 Pt (2 at 2.93 and 2 at 3.07 Å)", "N": "6 Ta at 2.14 to 2.23 Å [NTa₆ octahedron, angles 86 to 96°]"}, "lowest_mixture_of_other_formulas": [{"formula": "Ta2N", "space_group": "P-31m", "share_of_atoms": 0.6, "formation_energy_eV_per_atom": -1.035, "structure_is_from": "the Materials Project"}, {"formula": "TaPt", "space_group": "P4/mmm", "share_of_atoms": 0.4, "formation_energy_eV_per_atom": -0.69, "structure_is_by_analogy": true}], "energy_above_that_mixture_meV_per_atom": 96}, "structure": {"cell": {"a": 5.967, "b": 3.071, "c": 7.958, "beta": 90.52}, "sites": [["Ta", "2e", 0.1342, 0.25, 0.1305], ["Ta", "2e", 0.6387, 0.25, 0.1482], ["Ta", "2e", 0.6472, 0.25, 0.5955], ["Pt", "2e", 0.1166, 0.25, 0.6309], ["N", "2e", 0.6156, 0.25, 0.8688]], "relaxed_in": "r²SCAN", "before_relaxation": {"source": "a calculated one from the Alexandria database", "space_group": "P2_1/m", "cell": {"a": 6.004, "b": 3.096, "c": 7.998, "beta": 90.74}, "sites": [["Ta", "2e", 0.1314, 0.25, 0.1306], ["Ta", "2e", 0.6353, 0.25, 0.147], ["Ta", "2e", 0.6473, 0.25, 0.5957], ["Pt", "2e", 0.1184, 0.25, 0.6306], ["N", "2e", 0.6179, 0.25, 0.8687]]}}, "notes_on_the_results": {"notes": ["Through its 2 N, Ta1 shares an edge with 1 Ta, and corners with 8 Ta (Ta–N–Ta 86 to 177°). Through its 3 N, Ta2 shares edges with 3 Ta, and corners with 9 Ta (Ta–N–Ta 88 to 177°). Through its 1 N, Ta3 shares corners with 5 Ta (Ta–N–Ta 86 to 172°). That count leaves out Pt.", "No lower state came from starting with parallel or opposed spins."]}, "run_times": {"relaxation_and_ground_state": ["The learned potential PET-MAD, first guess at the structure, which DFT may not use (10 atoms): 10 s on 4 vCPUs (AMD EPYC).", "r²SCAN single point, 2 runs (10 atoms): 21 s (216 k-points, light settings) and 23 s (60 k-points, spin-polarised) on 4 vCPUs (Intel Xeon).", "r²SCAN single point, 9 runs (10 atoms): from 8 s to 22 s (both of those: 216 k-points, spin-polarised, light settings) on 16 vCPUs (Intel Xeon), summing to 2.1 min.", "r²SCAN relaxation, 2 runs (10 atoms): 24 s (240 k-points, 9 steps) and 24 s (560 k-points, 7 steps) on 16 vCPUs (Intel Xeon).", "r²SCAN single point with band energies (10 atoms, 300 k-points, bands at 376 k-points): 8 s on 16 vCPUs (AMD EPYC).", "r²SCAN single point with density of states (10 atoms, 150 k-points, 1,200-point k-mesh for the density of states): 13 s on 16 vCPUs (Intel Xeon).", "r²SCAN+SOC single point with density of states (10 atoms, 150 k-points, 1,200-point k-mesh for the density of states): 38 s on 16 vCPUs (AMD EPYC).", "Together these used 65 vCPU-minutes."]}}